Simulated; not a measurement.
{"formula": "BaGd2O4", "space_group": "Fd-3m", "property": "relaxed structure and formation energy", "method": {"name": "r²SCAN", "program": "dft", "known_error": "On oxides and halides in our tests, it missed measured formation enthalpies by 0.07 eV per atom and volumes by 1% on average. Its competing phases and elements may have used any of our builds. Put on one zero, their energies agreed within 0.13 meV per atom in nine of ten, but about one magnetic run in fifty ended in another state."}, "notes": ["A learned potential took the relaxation's first steps, and DFT finished it. No distortion of lower symmetry was looked for, except any that an order of spins or orbitals brings, so the crystal may be unstable against one.", "The hull is built from a list of measured and predicted phases of these elements, in the same method. Most of those were relaxed by a learned potential and then loosely by DFT, which in a few left the potential's cell as it was.", "The formation energy is relative to bcc Ba, ferromagnetic hcp Gd and O₂ molecules.", "The gap in r²SCAN is typically 20 to 30% too narrow, by our tests.", "r²SCAN can choose the wrong magnetic order, or give one to a crystal that really has none."], "structure": {"origin_choice": 2, "cell": {"a": 10.088}, "sites": [["Ba", "8a", 0.125, 0.125, 0.125], ["Gd", "16d", 0.5, 0.5, 0.5], ["O", "32e", 0.2698, 0.2698, 0.2698]], "relaxed_in": "r²SCAN", "before_relaxation": {"source": "a calculated one from the Open Quantum Materials Database", "space_group": "Fd-3m", "origin_choice": 2, "cell": {"a": 10.055}, "sites": [["Ba", "8a", 0.125, 0.125, 0.125], ["Gd", "16d", 0.5, 0.5, 0.5], ["O", "32e", 0.2702, 0.2702, 0.2702]]}}, "values": {"formation_energy_eV_per_atom": -3.451, "energy_above_hull_meV_per_atom": 28, "cohesive_energy_eV_per_atom": 6.51, "band_gap_eV": 3.48, "gap_is_direct": false, "least_direct_gap_eV": 3.88, "density_g_per_cm3": 6.67, "volume_Å3_per_atom": 18.33, "magnetic_order": "antiferromagnetic", "kind_of_order_is_decided_in_this_method": true, "net_moment_μB_per_formula_unit": 0.0, "dimensions_of_bonding": 3, "is_polar": false, "nearest_neighbours_Å": {"Gd–O": 2.34, "Ba–O": 2.53}, "neighbours": {"Ba": "4 O at 2.53 Å [BaO₄ tetrahedron]", "Gd": "6 O at 2.34 Å [GdO₆ octahedron, angles 80 to 100°]", "O": "3 Gd at 2.34 Å and 1 Ba at 2.53 Å"}, "shortest_distances_of_other_pairs_Å": {"Gd–Gd": 3.57}, "lowest_mixture_of_other_formulas": [{"formula": "Gd2O3", "space_group": "Ia-3", "share_of_atoms": 0.714, "formation_energy_eV_per_atom": -3.722, "structure_is_from": "the Materials Project"}, {"formula": "BaO", "space_group": "Fm-3m", "share_of_atoms": 0.286, "formation_energy_eV_per_atom": -2.759, "structure_is_from": "the Materials Project"}], "energy_above_that_mixture_meV_per_atom": -4}, "notes_on_the_results": {"notes": ["Through its 4 O, Ba shares corners with 12 Gd. Through its 6 O, Gd shares edges with 6 Gd, and corners with 6 Ba.", "The crystal lies 28 meV per atom above another structure of this formula, one from the Materials Project in space group Pnma. That structure has a formation energy of −3.479 eV per atom and 16.2 Å³ per atom, and is listed with 28 atoms in its primitive cell. On its own mesh of k-points, that structure's gap is 3.6 eV in r²SCAN (a full calculation may find another magnetic order, and a gap that differs by about 1 eV). The Materials Project or the COD lists a sample in that space group.", "The band gap is indirect, from X to Γ. The least direct gap lies at Γ."]}, "run_times": {"relaxation_and_ground_state": ["The learned potential PET-OMat, first guess at the structure, which DFT may not use (14 atoms): 8 s on 4 vCPUs (AMD EPYC).", "r²SCAN single point, 7 runs (spin-polarised): from 12 s (14 atoms, 4×4×4 k-mesh, light settings) to 29 s (28 atoms, 32 k-points, light settings) on 4 vCPUs (AMD EPYC), summing to 2.1 min.", "r²SCAN single point, 2 runs (14 atoms, 6×6×6 k-mesh, spin-polarised): 11 to 12 s each on 16 vCPUs (AMD EPYC).", "r²SCAN relaxation (14 atoms, 4×4×4 k-mesh, spin-polarised, 5 steps): 21 s on 4 vCPUs (AMD EPYC).", "r²SCAN single point with band energies, 2 runs (14 atoms, 6×6×6 k-mesh, spin-polarised): 14 s (bands at 8 k-points) and 20 s (bands at 51 k-points) on 16 vCPUs (AMD EPYC).", "Together these used 25 vCPU-minutes."]}}